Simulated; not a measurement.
{"formula": "La2Pt4Al3Ge", "space_group": "P-4m2", "property": "orbital make-up of the electronic states", "method": {"name": "r²SCAN, with Löwdin's projections of the states", "program": "our DFT code", "known_error": "In our tests on 61 crystals, our DFT code and VASP agreed within 0.05 eV on a centre and 1 point on a share nine times in ten, but another choice of orbitals often changes a share by 10 to 60% of itself, and typically moves a centre by 0.1 eV, or by 0.3 for an early metal's d and 0.7 for a metal's p."}, "notes": ["Our DFT code projects the states on free atoms' orbitals, made orthogonal by Löwdin's method, and our own script averages over energy, so counts and shares are approximate.", "A shell's centre is the mean energy of the middle 80% of its filled states, over all its element's atoms, and its marks are the means around their 10% and 90% points. Its count includes its share of the bonds, so a formally empty shell has one too.", "Energies are from the Fermi level, and states are counted down to −12 eV, or −17 for La 5d, Al 3p, Ge 4s and Ge 4p. A shell may have gaps between its marks, so its centre is a mean and needn't be a level. Weight in a distant band can pull a mark far out, and the centre too.", "Densities of states are of both spins, and are converged to about 5%, except beside narrow peaks and in dips. Those at the Fermi level are averaged over about 0.1 eV, so beside a steep edge they take in its tail.", "The rest of the states lies in shells that aren't named, such as most elements' outer s, or in no orbital, as between the atoms. Most metals' empty p shells aren't projected on, so their neighbours' counts and shares take in part of that weight.", "The d shell of La is wide enough to take in part of the neighbours' states, so its weight in the filled states and at the Fermi level can be too high.", "The f shell of La is empty in the free atom, so its count is mixed in from other states, and its weight in the filled states and at the Fermi level depends much on the projection.", "These states are calculated without spin–orbit coupling, which would split Pt 5d."], "values": {"filled_shells": {"La 5d": {"electrons_per_atom": 2.1, "centre_eV": -2.74, "lower_mark_eV": -6.7, "upper_mark_eV": -0.3}, "La 4f": {"electrons_per_atom": 0.2, "centre_eV": -2.14, "lower_mark_eV": -5.1, "upper_mark_eV": -0.2}, "Pt 5d": {"electrons_per_atom": 9.0, "centre_eV": -3.82, "lower_mark_eV": -5.4, "upper_mark_eV": -2.3}, "Al 3p": {"electrons_per_atom": 2.0, "centre_eV": -3.3, "lower_mark_eV": -6.8, "upper_mark_eV": -0.4}, "Ge 4s": {"electrons_per_atom": 1.4, "centre_eV": -9.0, "lower_mark_eV": -10.5, "upper_mark_eV": -2.8}, "Ge 4p": {"electrons_per_atom": 2.8, "centre_eV": -3.56, "lower_mark_eV": -6.7, "upper_mark_eV": -0.6}}, "states_at_the_fermi_level_per_eV_per_atom": 0.53, "mean_states_per_eV_per_atom_in_ranges_from_the_fermi_level": {"−1.5 to 0 eV": 0.49, "−0.3 to 0 eV": 0.58, "0 to 0.3 eV": 0.52, "0 to 1.5 eV": 0.44}, "shares_at_the_fermi_level_percent": {"Al 3p": 29, "La 5d": 28, "Pt 5d": 20, "Ge 4p": 5, "La 4f": 3, "the rest": 14}, "states_at_the_fermi_level_per_eV_per_atom_of_its_element": {"La 5d": 0.75, "La 4f": 0.08, "Pt 5d": 0.27, "Al 3p": 0.52, "Ge 4s": 0.02, "Ge 4p": 0.25}}, "structure": {"cell": {"a": 4.379, "c": 10.155}, "sites": [["La", "2g", 0, 0.5, 0.2538], ["Pt", "1a", 0, 0, 0], ["Pt", "1b", 0.5, 0.5, 0], ["Pt", "2g", 0, 0.5, 0.6296], ["Al", "1c", 0.5, 0.5, 0.5], ["Al", "2g", 0, 0.5, 0.8765], ["Ge", "1d", 0, 0, 0.5]], "relaxed_in": "r²SCAN", "starting_structure": "a calculated one from the Alexandria database"}, "ground_state": {"method": "r²SCAN", "program": "our DFT code", "energy_above_hull_meV_per_atom": 24, "magnetic_order": "none"}, "notes_on_the_results": {"notes": ["Within 1.5 eV of the Fermi level the density of states, per eV and atom and averaged over about 0.1 eV, is highest (0.64) at −0.30 eV. It stays above half of that from −1.33 to +0.97 eV. Within 1.5 eV of the Fermi level it is lowest (0.27) at −1.45 eV."]}, "run_times": {"this_property": ["Our DFT code, r²SCAN single point with density of states (10 atoms, 256 k-points, 1,575-point k-mesh for the density of states): 27 s on 16 vCPUs (AMD EPYC)."]}}